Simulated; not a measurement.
{"series": "Cu adatoms on Ag(111), under strain", "what_changes": "the biaxial strain", "about": "These values are gathered from the members' own records, and the series may have further members that aren't given here. A pair of members is compared in the methods that have both. The methods disagree on it if two put it in opposite orders, each by more than any stated margin, and it's otherwise too close to tell if one is within that margin. Signs are counted likewise. A percentage is null where the mean size is within the margin. Agreement between methods doesn't show that they're right.", "quantities": [{"quantity": "barrier for hopping, in the easiest direction, in eV", "methods_and_checks": [{"for": ["3% of biaxial compression", "1.5% of biaxial compression", "1.5% of biaxial tension", "3% of biaxial tension"], "about": "Plane-wave PAW in the DFT code. Sites and paths were searched on a learned potential that was corrected to each member's first method, and were converged in every semilocal one, while any hybrid's values are single points. A barrier for hopping is the highest saddle on the lowest route that was found from the adatom's lowest site to a copy of it, less that site's energy. On flat faces, mostly of metals, r²SCAN+rVV10's barriers have a median error of 26% against 87 measurements, which misses our mark of 20%. No strained, capped, alloyed or partly covered metal was among them."}, {"for": ["no strain"], "about": "Plane-wave PAW in the DFT code. Sites and paths were searched on a learned potential that was corrected to each member's first method, and were converged in every semilocal one, while any hybrid's values are single points. A barrier for hopping is the highest saddle on the lowest route that was found from the adatom's lowest site to a copy of it, less that site's energy. On flat faces, mostly of metals, r²SCAN+rVV10's barriers have a median error of 26% against 87 measurements, which misses our mark of 20%."}], "members": [{"member": "3% of biaxial compression", "r²SCAN+rVV10": 0.062, "PBEsol": 0.069, "RPBE": 0.055}, {"member": "1.5% of biaxial compression", "r²SCAN+rVV10": 0.075, "PBEsol": 0.082, "RPBE": 0.068}, {"member": "no strain", "r²SCAN+rVV10": 0.082, "PBEsol": 0.088, "RPBE": 0.072}, {"member": "1.5% of biaxial tension", "r²SCAN+rVV10": 0.084, "PBEsol": 0.091, "RPBE": 0.074}, {"member": "3% of biaxial tension", "r²SCAN+rVV10": 0.08, "PBEsol": 0.088, "RPBE": 0.072}], "agreement": {"margin": 0.02, "all methods": {"on_each_member's_sign": {"agree": 5, "disagree": 0}, "on_each_pair's_order": {"agree": 0, "disagree": 0, "too_close_to_tell": 10}}, "PBEsol against r²SCAN+rVV10": {"on_each_member's_sign": {"agree": 5, "disagree": 0}, "on_each_pair's_order": {"agree": 1, "disagree": 0, "too_close_to_tell": 9}, "mean_difference": 0.007, "mean_absolute_difference_as_percent_of_the_mean_size": 9.1, "mean_absolute_difference_in_changes_between_members_as_percent_of_their_mean_size": null}, "RPBE against r²SCAN+rVV10": {"on_each_member's_sign": {"agree": 5, "disagree": 0}, "on_each_pair's_order": {"agree": 0, "disagree": 0, "too_close_to_tell": 10}, "mean_difference": -0.0084, "mean_absolute_difference_as_percent_of_the_mean_size": 11.0, "mean_absolute_difference_in_changes_between_members_as_percent_of_their_mean_size": null}}}, {"quantity": "adsorption energy, in eV", "methods_and_checks": ["Plane-wave PAW in the DFT code. Sites and paths were searched on a learned potential that was corrected to each member's first method, and were converged in every semilocal one, while any hybrid's values are single points. An adsorption energy is from the clean slab and the free atom, and is negative where the atom binds. Against 26 measured adsorption energies of metal atoms, nearly all on metals, r²SCAN+rVV10's median error is 26% (0.53 eV; always guessing the measured median gives 15%), and it binds too strongly in 21. That misses our mark of 10%."], "members": [{"member": "3% of biaxial compression", "r²SCAN+rVV10": -2.611, "PBEsol": -2.612, "RPBE": -1.831}, {"member": "1.5% of biaxial compression", "r²SCAN+rVV10": -2.679, "PBEsol": -2.713, "RPBE": -1.884}, {"member": "no strain", "r²SCAN+rVV10": -2.754, "PBEsol": -2.755, "RPBE": -1.947}, {"member": "1.5% of biaxial tension", "r²SCAN+rVV10": -2.776, "PBEsol": -2.745, "RPBE": -1.968}, {"member": "3% of biaxial tension", "r²SCAN+rVV10": -2.775, "PBEsol": -2.736, "RPBE": -1.982}], "agreement": {"margin": 0.02, "all methods": {"on_each_member's_sign": {"agree": 5, "disagree": 0}, "on_each_pair's_order": {"agree": 7, "disagree": 0, "too_close_to_tell": 3}}, "PBEsol against r²SCAN+rVV10": {"on_each_member's_sign": {"agree": 5, "disagree": 0}, "on_each_pair's_order": {"agree": 7, "disagree": 0, "too_close_to_tell": 3}, "mean_difference": 0.0068, "mean_absolute_difference_as_percent_of_the_mean_size": 0.8, "mean_absolute_difference_in_changes_between_members_as_percent_of_their_mean_size": 41.8}, "RPBE against r²SCAN+rVV10": {"on_each_member's_sign": {"agree": 5, "disagree": 0}, "on_each_pair's_order": {"agree": 9, "disagree": 0, "too_close_to_tell": 1}, "mean_difference": 0.797, "mean_absolute_difference_as_percent_of_the_mean_size": 29.3, "mean_absolute_difference_in_changes_between_members_as_percent_of_their_mean_size": 16.4}}}]}